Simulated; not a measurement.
{"formula": "Sr5Si3", "space_group": "I4/mcm", "property": "surface energy and work function", "of": {"face": "(1 1 2)", "terminations": ["2 Sr, with Sr at 0.66 Å beneath it as cut", "Sr, with 2 Sr at 0.37 Å beneath it as cut"]}, "method": {"name": "r²SCAN on a slab", "program": "dft", "known_error": "In our r²SCAN tests, work functions were 0.2 eV too low on average and up to 0.7 (37 faces of 16 crystals), and five elements' mean surface energies within 21% of measurement; compounds' are untested."}, "notes": ["The surface stress is rough: in our test on one face of a metal, it went from 0.8 to 1.9 N/m with the mesh and the thickness.", "The cut breaks 14.3 Sr–Si (3.27 to 3.95 Å) and 10.7 Sr–Sr (3.70 to 4.15 Å) bonds per nm², for the two new faces together.", "The slab's two sides differ, so its energy and stress are their means, and any pair of numbers is in the order of the terminations.", "The slab is bare and stoichiometric. A learned potential (PET-OMat) chose its cut and starting positions, from which r²SCAN relaxed it, with its middle held. A reconstruction may have been missed, and no other thickness was tried."], "structure": {"cell": {"a": 8.096, "c": 15.789}, "sites": [["Sr", "4c", 0, 0, 0], ["Sr", "16l", 0.181, 0.681, 0.1398], ["Si", "4a", 0, 0, 0.25], ["Si", "8h", 0.3926, 0.8926, 0]], "relaxed_in": "r²SCAN", "starting_structure": "a measured one from the Crystallography Open Database", "slab": {"atoms": 48, "thickness_A": 13.9, "surface_cell": {"a": 9.75, "b": 11.45, "gamma": 90.0}}}, "values": {"mean_surface_energy_J_per_m2": 0.67, "work_function_eV": [2.33, 2.27], "mean_tensile_surface_stress_averaged_over_directions_N_per_m": 0.9, "outer_atoms_move_out_from_slab_middle_A": [{"Sr": -0.16}, {"Sr": -0.14}]}, "ground_state": {"method": "r²SCAN", "program": "dft", "energy_above_hull_meV_per_atom": 2, "magnetic_order": "none"}, "notes_on_the_results": {"notes": ["Another cut of this face gives 0.63 J/m²."]}, "run_times": {"this_property": ["The learned potential PET-OMat, first guess at the structure, which DFT may not use (16 atoms): 7 s on 4 vCPUs (Intel Xeon).", "The learned potential PET-OMat, screening and relaxations of candidate slabs, 3 runs (at most 112 atoms): from 57 s (1 face) to 8.7 min (14 faces) on 16 vCPUs, summing to 11 min.", "r²SCAN relaxation in a fixed cell, 6 runs (cell with vacuum): from 26 s (32 atoms, 25 k-points, 4 steps) to 2.9 min (48 atoms, 16 k-points, 6 steps) on 16 vCPUs (AMD EPYC), summing to 11 min.", "r²SCAN single point, 10 runs: from 22 s (32 atoms, 49 k-points, cell with vacuum) to 1.9 min (48 atoms, 30 k-points, cell with vacuum) on 16 vCPUs (AMD EPYC), summing to 11 min.", "Together these used 8.9 vCPU-hours.", "These runs were for 6 cuts of its faces together."]}}